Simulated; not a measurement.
{"formula": "Rb3GaO3", "space_group": "C2/m", "property": "phonon spectrum", "method": {"name": "harmonic phonons by finite displacements in r²SCAN", "program": "The DFT code for the forces and phonopy 4.13 for the interpolation, with our own scripts for the force constants and sums", "known_error": "In our tests of r²SCAN on insulators without moments, the highest optical frequency at Γ, without any longitudinal shift, was typically 1.3% from the measured one (91 crystals) and the entropy at 298 K 1.2% (62), with nine in ten within about 6 and 4%, but one soft polar mode was 30% too low."}, "notes": ["The force constants are from frozen waves at 6 distinct wavevectors, on a superlattice that is at least 13 Å across.", "The LO–TO splitting is from Born charges and ε∞ found by perturbation theory with r²SCAN.", "The optical frequencies at Γ are without the shift of the longitudinal modes.", "The sums over the modes are given whether or not the crystal survives to each temperature, and leave out anharmonicity and thermal expansion.", "An instability between the calculated wavevectors could be missed, as could a weak one to a uniform strain.", "The Debye temperature is that of a Debye spectrum with the same mean frequency, and can lie far from the usual one, which rests on the sound waves.", "The dispersion's lines are in the reciprocal axes of the conventional cell, and run from Γ up to the wave that doubles the primitive cell. A point with * is interpolated, which is least sure for the lowest branches, and can make a real mode imaginary. At ζ = 0 the longitudinal modes have their shift for that direction.", "Wavevectors q are in the reciprocal axes of the conventional cell. After ≡ comes the shortest equivalent one.", "The remaining notes are on the crystal's structure and ground state.", "The gap in r²SCAN is typically 20 to 30% too narrow, by our tests."], "caution": "Some of these results are doubtful; see the notes after them.", "structure": {"cell": {"a": 7.403, "b": 11.461, "c": 6.795, "beta": 103.7}, "sites": [["Rb", "4g", 0, 0.1935, 0], ["Rb", "4h", 0, 0.2624, 0.5], ["Rb", "4i", 0.3719, 0, 0.1539], ["Ga", "4i", 0.1644, 0, 0.6483], ["O", "4i", 0.097, 0, 0.356], ["O", "8j", 0.2163, 0.368, 0.2342]], "relaxed_in": "r²SCAN", "starting_structure": "a calculated one from the Materials Project"}, "values": {"has_imaginary_modes": null, "highest_frequency_cm-1": 644, "optical_frequencies_at_gamma_cm-1": [45, 50, 59, 71, 73, 73, 76, 86, 87, 89, 91, 93, 108, 113, 115, 126, 126, 127, 143, 151, 153, 192, 208, 223, 241, 241, 256, 264, 286, 324, 344, 434, 472, 494, 570, 582, 590, 608, 632], "highest_longitudinal_frequency_at_gamma_cm-1": 644, "frequencies_at_zone_boundary_cm-1": {"q = (1, 0, 0) ≡ (0, 1, 0)": [5, 40, 44, 56, 60, 62, 70, 72, 76, 77, 78, 85, 89, 101, 103, 109, 116, 116, 120, 126, 127, 148, 150, 153, 190, 217, 223, 240, 242, 257, 266, 286, 348, 350, 435, 470, 498, 574, 580, 607, 630, 643], "q = (1, 0, 1/2) ≡ (0, 1, 1/2)": [34, 49, 61, 63, 67, 68, 76, 76, 81, 84, 85, 89, 92, 102, 102, 103, 104, 112, 114, 117, 121, 127, 152, 161, 179, 203, 234, 238, 252, 258, 262, 322, 322, 343, 431, 491, 496, 572, 592, 608, 612, 632], "q = (1/2, 1/2, 1/2)": [37, 45, 52, 54, 68, 69, 72, 72, 84, 84, 86, 88, 92, 96, 100, 102, 108, 116, 117, 122, 131, 134, 152, 154, 185, 193, 237, 240, 249, 255, 279, 289, 331, 351, 429, 491, 504, 579, 586, 602, 608, 636], "q = (1/2, 1/2, 0)": [43, 46, 49, 54, 58, 68, 74, 75, 80, 81, 83, 89, 89, 99, 100, 103, 110, 117, 118, 124, 130, 132, 155, 156, 190, 198, 226, 243, 248, 260, 262, 320, 330, 337, 433, 471, 529, 572, 588, 605, 616, 634], "q = (0, 0, 1/2)": [43, 44, 48, 50, 54, 68, 70, 72, 76, 78, 79, 86, 93, 100, 101, 105, 108, 109, 110, 120, 133, 139, 155, 164, 185, 201, 231, 240, 254, 264, 270, 317, 322, 338, 434, 488, 534, 571, 584, 588, 621, 630]}, "dispersion_cm-1": {"(ζ, 0, 0)": {"ζ = 0": [0, 0, 0, 45, 51, 59, 71, 73, 73, 76, 86, 87, 89, 91, 98, 108, 113, 115, 126, 127, 128, 151, 153, 164, 192, 208, 223, 241, 241, 256, 266, 324, 329, 344, 434, 472, 550, 570, 582, 590, 622, 632], "ζ = 1/2*": [39, 45, 49, 55, 62, 67, 72, 75, 77, 80, 83, 84, 94, 95, 104, 108, 113, 114, 120, 123, 125, 137, 153, 155, 187, 198, 233, 238, 247, 260, 265, 321, 332, 335, 433, 471, 534, 573, 582, 605, 616, 634], "ζ = 1": [5, 40, 44, 56, 60, 62, 70, 72, 76, 77, 78, 85, 89, 101, 103, 109, 116, 116, 120, 126, 127, 148, 150, 153, 190, 217, 223, 240, 242, 257, 266, 286, 348, 350, 435, 470, 498, 574, 580, 607, 630, 643]}, "(0, ζ, 0)": {"ζ = 0": [0, 0, 0, 45, 50, 59, 71, 73, 73, 83, 86, 89, 91, 93, 97, 108, 115, 126, 126, 127, 133, 143, 151, 153, 205, 211, 223, 241, 241, 256, 264, 286, 344, 354, 434, 472, 494, 570, 582, 608, 632, 644], "ζ = 1/2*": [16, 31, 41, 48, 52, 62, 68, 68, 78, 83, 85, 86, 88, 92, 102, 102, 118, 124, 126, 126, 131, 145, 150, 154, 200, 209, 223, 242, 250, 250, 265, 286, 346, 352, 435, 471, 496, 572, 581, 607, 632, 643], "ζ = 1": [5, 40, 44, 56, 60, 62, 70, 72, 76, 77, 78, 85, 89, 101, 103, 109, 116, 116, 120, 126, 127, 148, 150, 153, 190, 217, 223, 240, 242, 257, 266, 286, 348, 350, 435, 470, 498, 574, 580, 607, 630, 643]}, "(0, 0, ζ)": {"ζ = 0": [0, 0, 0, 45, 51, 59, 71, 73, 74, 76, 86, 87, 89, 91, 93, 108, 113, 119, 126, 127, 141, 151, 153, 156, 192, 208, 223, 241, 241, 256, 272, 317, 324, 344, 434, 488, 534, 570, 582, 590, 619, 632], "ζ = 1/4*": [24, 29, 43, 48, 53, 63, 68, 70, 71, 75, 86, 89, 92, 97, 98, 107, 108, 113, 123, 124, 133, 148, 154, 160, 189, 203, 228, 240, 247, 259, 272, 318, 321, 342, 434, 488, 534, 571, 583, 589, 620, 631], "ζ = 1/2": [43, 44, 48, 50, 54, 68, 70, 72, 76, 78, 79, 86, 93, 100, 101, 105, 108, 109, 110, 120, 133, 139, 155, 164, 185, 201, 231, 240, 254, 264, 270, 317, 322, 338, 434, 488, 534, 571, 584, 588, 621, 630]}}, "density_of_states": {"bin_width_cm-1": 40, "percent_of_modes": [3, 19, 23, 11, 5, 4, 9, 2, 5, 0, 2, 1, 3, 1, 5, 6, 0]}, "mean_frequency_cm-1": 221, "mean_frequency_by_element_cm-1": {"Rb": 89, "Ga": 237, "O": 347}, "debye_temperature_of_the_mean_frequency_K": 424, "widest_gap_cm-1": 74, "branch_groups": [{"branches": 34, "range_cm-1": [0, 354], "kinetic_energy_percent": {"Rb": 53, "O": 32, "Ga": 15}}, {"branches": 1, "range_cm-1": [428, 435], "kinetic_energy_percent": {"O": 96}}, {"branches": 2, "range_cm-1": [470, 550], "kinetic_energy_percent": {"O": 79, "Ga": 20}}, {"branches": 5, "range_cm-1": [570, 644], "kinetic_energy_percent": {"O": 88, "Ga": 12}}], "zero_point_energy_meV_per_atom": 41.1, "vibrational_free_energy_meV_per_atom": {"50 K": 40, "100 K": 35, "200 K": 15, "298 K": -15, "600 K": -147, "1000 K": -380}, "vibrational_entropy_J_per_K_mol_atoms": {"50 K": 5.2, "100 K": 13.2, "200 K": 25.1, "298 K": 33.4, "600 K": 49.6, "1000 K": 62.0}, "isochoric_heat_capacity_J_per_K_mol_atoms": {"50 K": 8.6, "100 K": 14.5, "200 K": 19.6, "298 K": 21.9, "600 K": 24.0, "1000 K": 24.6}, "isochoric_specific_heat_at_298_K_J_per_g_K": 0.41, "mean_on_site_force_constant_N_per_m": {"Rb": 47, "Ga": 345, "O": 145}, "rms_displacement_along_one_axis_at_298_K_Å": null, "rms_displacement_along_one_axis_at_0_K_Å": null, "rms_displacement_by_axis_at_298_K_Å": null}, "ground_state": {"method": "r²SCAN", "program": "dft", "energy_above_hull_meV_per_atom": 0, "magnetic_order": "none"}, "notes_on_the_results": {"notes": ["The mode of 5 cm⁻¹ at the zone-boundary point q = (1, 0, 0) ≡ (0, 1, 0) is within the calculation's noise of zero, and so might be imaginary.", "The zone's boundary is listed only where a wave doubles the cell. The softest mode there has 80% of its kinetic energy on Rb and 18% on O. Rb moves furthest.", "A mode at Γ or on the zone's boundary is too soft, beside the calculation's noise, to be sure of its frequency or that it's real, so the displacements are unsettled and may be far off, and the sums at 50 to 200 K are less sure than the rest."]}, "run_times": {"this_property": ["r²SCAN single point, 106 runs: from 10 s (14 atoms, 4×4×4 k-mesh) to 2.8 min (28 atoms, 32 k-points) on 4 vCPUs, summing to 80 min.", "r²SCAN DFPT permittivity and Born charges with their ground state (14 atoms, 36 k-points, further k-points of its own for the field's response): 33 s on 4 vCPUs (AMD EPYC 9R45).", "phonopy, phonon spectrum and thermal properties from given force constants (14 atoms): 8 s on 4 vCPUs (Intel Xeon).", "phonopy, phonon density of states from given force constants (14 atoms): 2 s on 4 vCPUs (AMD EPYC).", "phonopy, phonon dispersion from given force constants (14 atoms): 1 s on 4 vCPUs (Intel Xeon).", "Together these used 5.4 vCPU-hours."]}}